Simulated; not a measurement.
{"formula": "SrMg3In2", "space_group": "C2/m", "property": "Bader charges", "method": {"name": "r²SCAN, with Bader's analysis of the density", "program": "our DFT code", "known_error": "In our tests on over 100 crystals, our DFT code's and VASP's mean charges of an element differed by 0.01 e in the median, and by about 0.3 e at most, in perchlorates, where our DFT code's match a calculation with all the electrons."}, "notes": ["Sites are numbered by element in the order of the structure's list, and are given only where an element's atoms differ by 0.05 e or more.", "A Bader charge is not an oxidation state: in a salt it's usually smaller, and in an alloy it also counts how the atoms share the space.", "Our own script averages the atoms' charges, and gives any maximum of the density on a bond between two like atoms of a non-metal or metalloid to those atoms.", "Electrons between the atoms, as in an electride, count as an atom's unless the density has a maximum there."], "values": {"mean_charges_e": {"Sr": 1.38, "Mg": 1.23, "In": -2.53}, "charges_of_unlike_sites_e": {"Mg1": 1.19, "Mg2": 1.29, "Mg3": 1.2, "In1": -2.86, "In2": -2.19}, "mean_basin_volumes_Å3": {"Sr": 23.0, "Mg": 11.0, "In": 54.6}}, "structure": {"cell": {"a": 17.156, "b": 4.739, "c": 8.996, "beta": 115.5}, "sites": [["Sr", "4i", 0.1485, 0, 0.0639], ["Mg", "4i", 0.0406, 0, 0.3714], ["Mg", "4i", 0.3144, 0, 0.5389], ["Mg", "4i", 0.4061, 0, 0.3175], ["In", "4i", 0.195, 0, 0.701], ["In", "4i", 0.4767, 0, 0.8322]], "relaxed_in": "r²SCAN", "starting_structure": "a calculated one from the Alexandria database"}, "ground_state": {"method": "r²SCAN", "program": "our DFT code", "energy_above_hull_meV_per_atom": 18, "magnetic_order": "none"}, "run_times": {"this_property": ["Our DFT code, r²SCAN single point with Bader charges (12 atoms, 288 k-points): 19 s on 16 vCPUs (AMD EPYC)."]}}